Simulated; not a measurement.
{"reaction": "WI3 → WI2 + I", "what": "Loss of I from tungsten triiodide as a radical, in the gas", "about": "Each species is calculated as one uncharged molecule in vacuum, in its lowest form found, whatever its form in a real solid, liquid or vapour. Molecules are chosen to fill series, and some have never been made.", "series": ["Loss of I from MI3 as a radical, in the gas", "Loss of X from WX3 as a radical, in the gas", "Loss of I from WIₙ as a radical, in the gas"], "method": {"program": "The DFT code, in Gaussian basis sets, with all electrons and scalar relativity (X2C).", "structures": "Shapes, conformers and spins were searched with the learned potential OrbMol-v2. The lowest few of each spin were then relaxed in PBE0-D3(BJ), which also gave the harmonic vibrations. That used x2c-TZVPPall on C and H, and the energies' basis on other atoms.", "energies": "Single points on those structures, each with a search for lower electronic states, in x2c-TZVPPall (quadruple zeta from K on) with added diffuse functions, and with no counterpoise correction. Open shells are unrestricted, and so is a singlet where that lowers it. Each species has the spin that is lowest in ωB97M-V, which is the main method. ωB97M(2) is a double hybrid. Its second-order term can fail badly for a partly filled d shell, above all in the first row.", "CCSD(T)": "On restricted Hartree–Fock orbitals, in x2c-TZVPPall, plus MP2's change on going to x2c-QZVPPall with added diffuse functions. Hf to Hg instead have cc-pwCVTZ-PP and cc-pwCVQZ-PP, with core potentials. The valence is correlated, with any shells just under it, and the rest is frozen. It isn't extrapolated to a complete basis.", "thermal_terms": "An ideal gas at 1 bar, of rigid rotors with PBE0-D3(BJ)'s unscaled harmonic vibrations. The entropy of modes under about 100 cm⁻¹ is damped by Grimme's formula. Only one conformer counts, so entropies and free energies of floppy molecules are rough. All the methods share these terms, and the spin–orbit shift.", "charges_and_bond_orders": "Intrinsic charges and spin populations come from the DFT code's own form of intrinsic atomic orbitals, and bond orders are Wiberg–Mayer indices in similar orbitals.", "spin_orbit_coupling": "Its shift is that of self-consistent two-component PBE0, in a triple-zeta basis with spin–orbit core potentials on heavy atoms. A light degenerate radical has its first-order lowering instead, and a free F, Cl or Br atom has its hydride's shift plus that lowering (an atom's from the DFT code's built-in PBE atom)."}, "check_against_measurements": "On 30 measured transition metals' bond enthalpies (nearly all to F, Cl or methyl, and none of them to Zr or Hf), ωB97M-V is off by a mean of 18 kJ/mol (4.8%), and passes the marks that were set beforehand. Its changes between like molecules are 23% off, and 47 of the 49 clear ones have the right sign. The other methods' mean errors are PBE0-D3(BJ) 3.7%, r²SCAN-D4 6.2%, ωB97M(2) 5.3%, CCSD(T) 3.8% on 25. CCSD(T)'s leaves out 1 case with a free Cu atom or opposed spins, withheld by a rule made after this check showed that such values can be far off.", "check_of_the_search": "Of 139 random reactions that were searched again, with 2.5 times the effort and other random starts, 0 of 263 species and 2 of 32 saddles came out over 4 kJ/mol lower. The largest fall in a barrier was 41 kJ/mol (13%). The reaction enthalpies moved by a mean of 0.1 kJ/mol (0.04%). That leaves out 1 whose repeat hadn't ended.", "products_less_reactants": {"enthalpy_at_298_K_kJ_per_mol": {"ωB97M-V": 277.6, "PBE0-D3(BJ)": 293.1, "r²SCAN-D4": 295.1, "ωB97M(2)": 299.6, "CCSD(T)": 293.2}, "agreement": "The 5 values agree on its sign. They span 22 kJ/mol, or 8% of ωB97M-V's.", "its_parts_kJ_per_mol": {"ωB97M-V electronic energy": 310.8, "spin–orbit shift": -31.7, "PBE0-D3(BJ) zero-point energy": -2.1, "heating to 298 K": 0.5}, "PBE0-D3(BJ)_entropy_at_298_K_J_per_mol_K": 139, "ωB97M-V_Gibbs_energy_at_1_bar_kJ_per_mol": {"298 K": 236, "500 K": 206, "700 K": 177}, "D3(BJ)_dispersion's_part_of_PBE0's_value_kJ_per_mol": 10.8}, "the_broken_bond_in_PBE0-D3(BJ)": {"ligand": "I", "distances_Å": {"W–I": 2.576}, "bond_order": 1.07, "relaxed_force_constant_N_per_m": 203, "ligand's_intrinsic_charge_e": -0.21, "ligand's_Bader_charge_e": -0.38, "electronic_energy_to_part_the_unrelaxed_fragments_kJ_per_mol": 332, "their_relaxation_afterwards_kJ_per_mol": {"the rest": -7, "the ligand": 0}}, "ceilings_on_the_rate": {"method": "A rough ceiling, as no path was searched: the equilibrium constant, times the rate at which the two products would rejoin if every collision of hard spheres 5 Å across did so, and at most kT/h. A barrier to rejoining, a change of spin or the need to line up makes the real rate lower, perhaps by powers of ten. It's the forward rate alone, in the high-pressure limit, so a small molecule at a reactor's pressure can be far slower, and a surface far faster. The rates aren't checked against measurements, and an error of 10 kJ/mol changes one 8-fold at 300 °C. The methods share their entropies, whose error can be tenfold too, and isn't in the spread.", "200 °C": {"log10_of_the_rate_per_s": {"ωB97M-V": -13.6, "PBE0-D3(BJ)": -15.4, "r²SCAN-D4": -15.6, "ωB97M(2)": -16.1, "CCSD(T)": -15.4}, "spread_across_methods_in_powers_of_ten": 2.4, "in_ωB97M-V": {"set_by": "the products' parting", "ΔH_kJ_per_mol": 277, "log10_of_the_prefactor_of_exp(−ΔH/RT)_per_s": 16.9}}, "300 °C": {"log10_of_the_rate_per_s": {"ωB97M-V": -8.3, "PBE0-D3(BJ)": -9.7, "r²SCAN-D4": -9.9, "ωB97M(2)": -10.3, "CCSD(T)": -9.7}, "spread_across_methods_in_powers_of_ten": 2.0, "in_ωB97M-V": {"set_by": "the products' parting", "ΔH_kJ_per_mol": 277, "log10_of_the_prefactor_of_exp(−ΔH/RT)_per_s": 16.9}}, "400 °C": {"log10_of_the_rate_per_s": {"ωB97M-V": -4.5, "PBE0-D3(BJ)": -5.7, "r²SCAN-D4": -5.9, "ωB97M(2)": -6.2, "CCSD(T)": -5.7}, "spread_across_methods_in_powers_of_ten": 1.7, "in_ωB97M-V": {"set_by": "the products' parting", "ΔH_kJ_per_mol": 276, "log10_of_the_prefactor_of_exp(−ΔH/RT)_per_s": 16.9}}}, "species": [{"species": "WI3", "name": "tungsten triiodide", "formula": "I3W", "spin": "quartet", "⟨S²⟩_in_ωB97M-V": 3.775, "spins_tried": ["doublet", "quartet"], "electronic_energies_of_other_low_spins_over_this_one_kJ_per_mol": {"broken-symmetry doublet (a mixture of spins, with ⟨S²⟩ = 1.68 in ωB97M-V)": {"ωB97M-V": 58.3, "PBE0-D3(BJ)": 62.9, "r²SCAN-D4": 47.0, "ωB97M(2)": 59.1}}, "starts_relaxed": {"by the learned potential": 34, "by DFT, until clearly higher": 10}, "in_PBE0-D3(BJ)": {"bonds_to_the_centre": [{"ligand": "I", "count": 3, "distances_Å": {"W–I": 2.576}, "bond_order": 1.07, "relaxed_force_constant_N_per_m": 203, "ligand's_intrinsic_charge_e": -0.21}], "angles_degrees": {"I–W–I": [120]}, "centre's_charge_e": {"intrinsic": 0.64, "Bader": 1.15}, "centre's_intrinsic_spin_population": 3.01, "dipole_moment_D": 0.0, "highest_filled_level_eV": -6.36, "orbital_gap_eV": 2.97, "zero_point_energy_kJ_per_mol": 4.7, "entropy_at_298_K_J_per_mol_K": 397, "strongest_harmonic_infrared_bands_[cm⁻¹,km/mol]": [[237, 49]], "atoms_Å": "W 0.000 0.000 0.000; I -0.459 1.278 -2.189; I -1.836 -0.178 1.799; I 2.295 -1.104 0.391"}}, {"species": "WI2", "name": "tungsten diiodide", "formula": "I2W", "spin": "quintet", "⟨S²⟩_in_ωB97M-V": 6.024, "spins_tried": ["singlet", "triplet", "quintet"], "electronic_energies_of_other_low_spins_over_this_one_kJ_per_mol": {"broken-symmetry triplet (a mixture of spins, with ⟨S²⟩ = 2.20 in ωB97M-V)": {"ωB97M-V": 52.3, "PBE0-D3(BJ)": 71.8, "r²SCAN-D4": 61.7, "ωB97M(2)": 55.9}}, "starts_relaxed": {"by the learned potential": 26, "by DFT, until clearly higher": 9}, "in_PBE0-D3(BJ)": {"bonds_to_the_centre": [{"ligand": "I", "count": 2, "distances_Å": {"W–I": 2.595}, "bond_order": 1.02, "relaxed_force_constant_N_per_m": 186, "ligand's_intrinsic_charge_e": -0.3}], "angles_degrees": {"I–W–I": [144]}, "centre's_charge_e": {"intrinsic": 0.59, "Bader": 0.89}, "centre's_intrinsic_spin_population": 4.03, "dipole_moment_D": 1.11, "highest_filled_level_eV": -6.03, "orbital_gap_eV": 2.33, "zero_point_energy_kJ_per_mol": 2.6, "entropy_at_298_K_J_per_mol_K": 355, "strongest_harmonic_infrared_bands_[cm⁻¹,km/mol]": [[177, 1], [230, 43]], "atoms_Å": "W 0.000 0.000 0.000; I 2.507 -0.646 0.183; I -2.159 -0.294 -1.411"}}, {"species": "I", "name": "iodine atom", "formula": "I", "smiles": "[I]", "spin": "doublet", "⟨S²⟩_in_ωB97M-V": 0.753}], "run_times": ["search over shapes, conformers and spins, with the learned potential OrbMol-v2, 2 runs (3 to 4 atoms): 17 to 25 s each on 4 vCPUs (AMD EPYC, Intel Xeon).", "PBE0-D3(BJ) relaxations and vibrations, in the DFT code (4 atoms): 6,961 s on 8 vCPUs (AMD EPYC).", "single points in four functionals, with PBE0's charges and bond orders, in the DFT code, 2 runs (4 atoms): 281 to 512 s each on 8 vCPUs (AMD EPYC).", "PBE0-D3(BJ) relaxations and vibrations, in the DFT code, 2 runs (1 to 3 atoms): 6 to 10,007 s each on 4 vCPUs (AMD EPYC).", "single points in four functionals, with PBE0's charges and bond orders, in the DFT code, 3 runs (1 to 3 atoms): 7 to 759 s each on 4 vCPUs (AMD EPYC).", "PBE0 single points without and with spin–orbit coupling, in the DFT code, 3 runs (1 to 4 atoms): 4 to 106 s each on 4 vCPUs (AMD EPYC).", "CCSD(T) in a triple-zeta basis, and MP2 in a quadruple-zeta one, in the DFT code, 2 runs (3 to 4 atoms): 125 to 761 s each on 16 vCPUs (AMD EPYC).", "CCSD(T) in a triple-zeta basis, and MP2 in a quadruple-zeta one, in the DFT code (1 atoms): 5 s on 4 vCPUs (AMD EPYC).", "PBE0-D3(BJ) single points of the two unrelaxed fragments, in the DFT code (3 atoms): 57 s on 4 vCPUs (AMD EPYC)."]}